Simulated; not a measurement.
{"film": "amorphous Ga–Zn oxide (Ga:Zn = 2:1)", "defect": "an oxygen vacancy", "method": "Plane-wave PAW DFT in VASP 6.6.1, with the potentials In_d, Ga_d_GW, Zn, O and H, at 450 eV, in a periodic amorphous cell of about 72 metal atoms, made self-consistent at the one k-point (¼, ¼, ¼). Each run begins with a rough one in PBEsol, which in a charged cell gives a BRMIX warning, as it starts from neutral atoms. Every run is a single point at a structure that r²SCAN relaxed in our DFT code, in a cell that a learned potential had quenched. A defect's structure is a minimum from a search about one site. It needn't be the lowest there, nor its charge the stable one. The cell has one defect for about 100 O, and a uniform background cancels any charge. Its O are matched to the perfect film's by the least movement, which also names any vacant site, and a distance from the defect is from the nearest of that site and its H. r²SCAN and LAK are meta-GGAs, and HSE06 is a screened hybrid. A shift is a core electron's binding energy, as XPS sees it, less its element's mean in the perfect cell. An initial-state shift has no hole, and is that of the depth of r²SCAN's 1s level, for the metals too. A shift with the hole comes from the cost in total energy of taking an electron from one atom's O 1s, In 3d, Ga 2p or Zn 2p shell and out of the cell, while the valence electrons relax, without spin, and the atoms and the other core electrons are held. That cost less the 1s level's depth is set against its mean over eight O, or two atoms of that metal, drawn at random from the perfect cell, and the difference is added to the initial-state shift. A defect's cell is aligned with the perfect one on the levels of the half of the atoms that lie furthest from the defect. The atoms described are any hydroxyl's O, the nearest metal to any H on metal and, where electrons are trapped, the nearby metal or pair of metals whose spheres gain most s electrons in r²SCAN. Beside an H, those must also match the metals that hold the electrons in our DFT code. If that leaves no O or no metal, the most changed one is added, which is that within 4 Å whose 1s level the defect moves most, up or down. In, Ga and Zn count as bonded to O within 2.65, 2.35 and 2.5 Å, and to H within 2.45, 2.2 and 2.25, and H to O within 1.3.", "film's_making": "The film is modelled by 8 cubic, periodic and stoichiometric cells of 168 atoms, with no surface and no hydrogen of their own. A learned potential cooled each from a melt, at 10 K/ps from 1,900 to 700 K, at no pressure. r²SCAN relaxed the cells to zero pressure, though a cube keeps a shear stress of about 1 GPa, and aged them: it put a vacancy (neutral, and +2) or a proton at each O, or a hydride beside each metal atom, relaxed, undid that and relaxed again, and kept any form that was over 0.04 eV lower with no O–O or metal–metal bond. A wider search can still find lower ones. A sputtered or ALD film isn't made so, and its structure may differ.", "known_errors": "An initial-state shift can have the wrong sign beside a defect: in our first 450 or so defects, r²SCAN's hole added 0.4 to 1.0 eV at a hydroxyl, and took 0.3 to 1.0 eV from a metal with trapped electrons, 0.2 ± 0.1 from a hydride's metal and 0.1 ± 0.2 from an O beside a vacancy. Beside a charged defect that was alone, with no free carriers, the shifts would be roughly 0.2 eV higher for each positive charge and lower for each negative one, which can be 100% of them, and that isn't added. The few drawn atoms leave the zero of the shifts with a hole unsure by about 0.04 eV, or 8% of a shift of 0.5 eV. In five defects' cells, a cutoff of 600 eV or four k-points moved r²SCAN's shifts by at most 0.01 eV, or 2% of their mean size. Between gases, such shifts were within about 5% of those of PySCF with all electrons, though each metal had only two or three gases. No larger cell was tried, and no second code has repeated a film.", "lab_check": "Against hydroxyls' measured O 1s shifts in eight crystalline hydroxides and oxyhydroxides, r²SCAN's were 14% (0.16 eV) off on average, mostly too small, which passes our bar of 25%. LAK's and HSE06's were 12% off. In amorphous InGaZnO₄, ZnGa₂O₄ and ZnAl₂O₄, seven separations of O 1s from a metal's line, less the same in that metal's own oxide, were 92% (0.23 eV) off in r²SCAN, which misses that bar, though the sources themselves scatter by 0.1 to 0.3 eV. The shifts of metal–metal bonds in GaSe and InSe had the right sign and were 33% too small, but are too few for a test. No shift at a vacancy or a hydride was checked.", "series": "XPS shifts: oxygen vacancies in amorphous Ga–Zn oxide (Ga:Zn = 2:1)", "cell": {"name": "cell 4, site 103", "atoms_with_no_defect": "Ga48 Zn24 O96", "side_Å": 12.8, "film's_density_g/cm³": 5.08}, "charge": "+2", "metals_about_the_vacant_site_in_the_perfect_film": "Ga2Zn", "atoms_within_4_Å_of_the_defect_or_described_below,_by_their_numbers_in_this_cell,_xyz_in_Å": "the vacant site: 0.00 0.00 0.00; Zn 49: 1.14 -1.34 -0.08; O 93: 0.29 -0.45 -1.74; O 138: -1.04 -0.61 1.53; Ga 11: -0.39 1.21 1.71; O 134: 0.49 2.45 0.67; Ga 40: -1.33 0.23 -2.25; O 163: 2.57 -0.26 0.61; Zn 62: -2.66 -1.27 0.55; O 155: -2.50 -0.91 -1.44; O 152: 0.99 0.70 2.83; O 92: -1.68 1.98 -1.81; O 124: 0.90 -2.75 1.41; Ga 6: -0.26 -1.94 2.63; Zn 53: -0.18 3.09 -1.10; O 115: 2.28 -2.14 -1.51; Ga 31: 1.69 -1.05 -2.86; Ga 17: 2.77 0.57 2.21; Zn 70: 3.52 0.37 -0.88; O 81: -3.27 1.49 0.76; O 94: -1.52 2.21 2.80; O 118: 2.85 0.37 -2.70", "atoms": [{"line": "O 1s of atom 138", "is": "the most changed O within 4 Å", "neighbours_(and_how_many_O_each_metal_has)": "Ga at 1.90 Å (4 O), Ga at 1.94 Å (4 O), Zn at 2.00 Å (4 O)", "from_the_defect_Å": 1.95, "in_the_perfect_film": "Ga at 1.83 Å (4 O), Zn at 1.96 Å (4 O), Zn at 2.00 Å (4 O)", "moved_from_there_Å": 0.79, "initial-state_shift_in_r²SCAN_eV": 1.04, "of_which_the_change_from_the_perfect_film_eV": 0.86, "shift_with_the_hole_eV": {"r²SCAN": 0.83, "LAK": 0.86, "HSE06": 0.87}}, {"line": "Ga 2p of atom 40", "is": "the most changed metal within 4 Å", "neighbours": "O at 1.82, 1.83, 1.84 and 2.05 Å; nearest metal Ga at 3.01 Å", "from_the_defect_Å": 2.62, "in_the_perfect_film": "O at 1.83, 1.83, 1.84 and 1.88 Å; nearest metal Ga at 3.18 Å", "moved_from_there_Å": 0.81, "initial-state_shift_in_r²SCAN_eV": 0.41, "of_which_the_change_from_the_perfect_film_eV": 0.56, "shift_with_the_hole_eV": {"r²SCAN": 0.39, "LAK": 0.4, "HSE06": 0.42}}], "other_atoms_within_4_Å": {"columns": "the atom (and its neighbours), its distance from the defect in Å, its initial-state shift in r²SCAN, and the change in that from the perfect film, in eV", "rows": ["Zn 49 (4 O) 1.76 0.34 0.26", "O 93 (Ga2Zn, was Ga3) 1.82 0.01 0.34", "Ga 11 (4 O) 2.13 0.65 0.39", "O 134 (Ga2Zn) 2.58 0.17 0.65", "O 163 (GaZn2) 2.66 -0.20 0.04", "Zn 62 (4 O) 2.99 0.31 0.23", "O 155 (Ga2Zn) 3.03 -0.08 0.04", "O 152 (Ga3) 3.08 0.26 -0.06", "O 92 (GaZn3) 3.17 0.55 0.14", "O 124 (GaZn3) 3.22 1.03 0.02", "Ga 6 (4 O) 3.28 0.85 0.53", "Zn 53 (4 O) 3.28 -0.32 0.07", "O 115 (Ga2Zn) 3.47 0.02 -0.12", "Ga 31 (4 O, was 5 O) 3.49 0.17 -0.29", "Ga 17 (4 O) 3.59 -0.18 -0.13", "Zn 70 (3 O) 3.65 0.26 -0.08", "O 81 (Ga2Zn) 3.67 -0.19 0.19", "O 94 (Ga3) 3.88 0.52 0.17", "O 118 (Ga2Zn) 3.94 0.21 -0.01"]}, "initial-state_shifts_in_r²SCAN_of_the_cell's_95_O": {"mean_change_from_the_perfect_film_of_the_12_within_4_Å_eV": 0.19, "greatest_eV": {"here": 1.04, "at_the_same_sites_in_the_perfect_film": 1.01}, "number_over_+0.8_eV": {"here": 6, "at_the_same_sites_in_the_perfect_film": 1}}, "rough_addition_to_the_shifts_beside_the_defect_if_it_were_alone,_with_no_background_or_free_carriers,_as_a_point_charge_in_the_film's_calculated_static_permittivity_eV": 0.5, "mean_seconds_for_one_hole_on_16_vCPUs,_with_the_last_two_starting_from_r²SCAN's_orbitals": {"the start in PBEsol": 246, "r²SCAN": 310, "LAK": 322, "HSE06": 2722}, "run_times": ["r²SCAN ground state, with core levels and field gradients, in VASP, 2 runs (167 to 168 atoms): 504 to 762 s each on 16 vCPUs (AMD EPYC, Intel Xeon).", "single points with a core hole in r²SCAN, then LAK, then HSE06, in VASP, 2 runs (167 atoms): 3,339 to 3,863 s each on 16 vCPUs (AMD EPYC).", "LAK ground state, with core levels and field gradients, in VASP (167 atoms): 768 s on 16 vCPUs (AMD EPYC).", "HSE06 ground state, with core levels and field gradients, in VASP (167 atoms): 3,621 s on 16 vCPUs (AMD EPYC)."]}